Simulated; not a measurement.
{"formula": "Pb3BiV3O12", "space_group": "Cc", "property": "the gap and the moments in a hybrid functional", "method": {"name": "a hybrid functional, starting from the crystal as relaxed in r²SCAN", "program": "dft", "settings": {"hybrid": "PBE0"}, "run_in": "PBE0", "as_run": ["The DFT code calculated the crystal as relaxed in r²SCAN, with no atom moved, in PBE0, which has 25% exact exchange at every range, with the rest of exchange and correlation from PBE."], "in_general": "Bands and any moments are made self-consistent in the hybrid from the ground state's magnetic order, with atoms held and without spin–orbit coupling. The less a crystal screens, the more exact exchange it needs. In our tests against 125 nonmagnetic solids' measured gaps, HSE06 was mostly nearer where PBE0 gave under 5 eV, which averaged 0.5 too wide. PBE0 was nearer above. Beyond 6.5 eV both fell short. The DFT code gives the levels and the moments, and our own scripts find the band edges among them.", "caveats": ["Spin–orbit coupling, which is left out, may narrow this gap. In our tests on 266 insulators with bismuth, pooled over methods from PBE and r²SCAN to hybrids and G₀W₀, it took 0.45 eV off the gap in the median, and up to 1.7.", "The real crystal is cubic, with Pb and Bi mixed on one site. This is an ordered model of it."]}, "notes": ["The DFT code calculated the crystal as relaxed in r²SCAN, with no atom moved, in PBE0, which has 25% exact exchange at every range, with the rest of exchange and correlation from PBE."], "values": {"band_gap_by_PBE0_in_eV": 4.44}, "structure": {"cell": {"a": 10.793, "b": 15.259, "c": 9.339, "beta": 125.29}, "sites": [["Pb", "4a", 0, -0.0011, 0], ["Pb", "4a", 0.0828, 0.4217, 0.3463], ["Pb", "4a", 0.0958, 0.2506, 0.6848], ["Bi", "4a", 0.3375, 0.1646, 0.3456], ["V", "4a", 0.2526, 0.3719, 0.0987], ["V", "4a", 0.3135, 0.0628, 0.9693], ["V", "4a", 0.4429, 0.3104, 0.7148], ["O", "4a", 0.0514, 0.1165, 0.1912], ["O", "4a", 0.068, 0.3469, 0.9228], ["O", "4a", 0.1491, 0.0799, 0.7709], ["O", "4a", 0.2529, 0.3288, 0.5703], ["O", "4a", 0.2594, 0.4041, 0.2769], ["O", "4a", 0.2826, 0.0776, 0.1304], ["O", "4a", 0.3141, 0.4564, 0.037], ["O", "4a", 0.3626, 0.2798, 0.1536], ["O", "4a", 0.3806, 0.0427, 0.4876], ["O", "4a", 0.4449, 0.1335, 0.9941], ["O", "4a", 0.4794, 0.2067, 0.6742], ["O", "4a", 0.4879, 0.3211, 0.9214]], "relaxed_in": "r²SCAN", "starting_structure": "a calculated one from the Materials Project"}, "notes_on_the_results": {"notes": ["Band gap (PBE0): 4.44 eV, indirect, from the zone-boundary point k = (1, 0, −0.5) to a point near k = (0, 0.5, 0). The least direct gap is 4.56 eV, at a point near k = (0.03, 1, −0.43). Spin–orbit coupling, which is left out, may narrow this gap. In our tests on 266 insulators with bismuth, pooled over methods from PBE and r²SCAN to hybrids and G₀W₀, it took 0.45 eV off the gap in the median, and up to 1.7. r²SCAN's own gap is 2.87 eV, and its least direct gap is 2.97 eV. Here k is in the reciprocal axes of the conventional cell."]}, "run_times": {"this_calculation": ["PBE0 single point with band energies (38 atoms, 3×3×3 k-mesh, bands at 7 k-points): 2.1 min on 32 vCPUs (AMD EPYC)."]}}